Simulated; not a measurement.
{"formula": "Ag2HgGeTe2S2", "space_group": "C2", "property": "point defect", "of": {"defect": "F on S's site"}, "method": {"name": "HSE06 supercell at one k-point, with the atoms held where r²SCAN+rVV10 left them after a search in PBEsol, and corrected for its size", "program": "VASP 6.6.1, with our DFT code for the band gap and the permittivities, and pydefect 0.10.1 for the correction", "known_error": "Twenty donors' levels were 0.13 eV from measured ones on average, but the eight deeper than 0.1 eV were 0.3 off and the worst 1.2."}, "notes": ["Charges from +1 to −1 were calculated, in a supercell of 48 atoms whose images lie 11.2 Å apart. There, at one mean-value k-point, away from Γ, VASP relaxed eleven defect structures with PBEsol, and then, with r²SCAN+rVV10, the best at each charge that the defect held. A relaxation stops, often at its first step in the second functional, once it is predicted to gain under 4 meV more in the first or 8 meV in the second, and that gain is counted. One that runs out of steps may have up to 50 meV left. The size correction (after Kumagai and Oba) uses a static permittivity of 12.4 to 16.5 by axis, from our DFT code's perturbation theory with r²SCAN. That functional gives this crystal a direct gap of only 0.45 eV, so the permittivity is a rough one, from a coarse k-mesh that avoids the points of high symmetry.", "Only the nearest neighbours are listed, so longer bonds may be left out.", "A shallow level's depth isn't the hybrid's own, since the model takes its mass and permittivity from the study in r²SCAN.", "The remaining notes are on the crystal's structure and ground state.", "r²SCAN+rVV10 puts Cu's and Ag's filled d levels too high, so such a compound's gap is typically 0.6 to 1.1 eV too narrow, and can close.", "With spin–orbit coupling a gap in r²SCAN+rVV10 is usually too narrow, so it needn't be nearer the real one than the gap without."], "caution": "Some of these results are doubtful; see the notes after them.", "structure": {"cell": {"a": 13.286, "b": 5.929, "c": 5.912, "beta": 114.69}, "sites": [["Ag", "4c", 0.245, 0, 0.3191], ["Hg", "2a", 0, 0.4226, 0], ["Ge", "2b", 0, 0.9197, 0.5], ["Te", "4c", 0.139, 0.1829, 0.8427], ["S", "4c", 0.1063, 0.7268, 0.3582]], "relaxed_in": "r²SCAN+rVV10", "starting_structure": "a calculated one from the Open Quantum Materials Database"}, "values": {"host_band_gap_eV": 0.86, "stable_charges": [1, 0], "transition_levels": [{"charges": "+1/0", "above_valence_band_eV": 0.86, "below_conduction_band_eV": 0.0, "kind": "shallow donor"}]}, "ground_state": {"method": "r²SCAN+rVV10", "program": "our DFT code", "energy_above_hull_meV_per_atom": 47, "magnetic_order": "none"}, "notes_on_the_results": {"notes": ["VASP then ran HSE06 on three of the defect's structures and on the perfect cell, with the atoms held. Those are the states that were stable in r²SCAN or might become so, and the hybrid hasn't tested any other charge. The valence-band top is the perfect cell's highest level, moved by r²SCAN's step from its k-point to the true top, and the gap of 0.9 eV is HSE06's by our DFT code. These values leave out spin–orbit coupling, which narrows the ground state's gap by 0.11 eV.", "As the Fermi level rises through the gap, the defect's charge goes from +1 to 0. (+1/0) is shallow: no deeper state of its electron was found, and a hydrogen-like model with a calculated band mass of 0.13 free-electron masses binds it by under 0.01 eV. No negative state was found to be stable in the gap (though the crossing (+1/−1) lies only 0.21 eV inside the conduction band).", "Counting from the valence-band top, the study from r²SCAN+rVV10's energies, in the same gap, has (+1/0) shallow, under 0.01 eV from the conduction-band bottom by a hydrogen-like model.", "At a charge of +1, it has 1 Ge at 1.78 Å, where S had 1 Ge at 2.24 Å, 2 Ag at 2.49 to 2.53 Å and 1 Hg at 2.69 Å (of which 2 Ag are now 3.62 to 3.68 Å away and 1 Hg is now 3.28 Å away), and lies 0.7 Å off the site, and 2 Ag atoms have moved 0.7 to 0.8 Å away from the defect's site.", "In HSE06 some of the charge is in a band at a charge of 0, so that state is left out.", "These further numbers aren't settled. A state at a charge of 0 isn't counted, since some of the charge is in a band. If it is counted, then by HSE06's own states, at +1, 0 and −1, (+1/0) lies 0.72 eV inside the conduction band. The energy of so spread an electron depends on the cell. At its one k-point, the perfect crystal's lowest empty level lies 0.89 eV above the conduction-band bottom, and the electron gains up to 0.10 eV by exchange with itself."]}, "run_times": {"this_property": ["Our DFT code, r²SCAN single point, 2 runs (8 atoms): 6 s (48 k-points) and 11 s (200 k-points) on 4 vCPUs.", "Our DFT code, r²SCAN single point with band energies, 4 runs (8 atoms): from 11 s (120 k-points, bands at 10 k-points) to 35 s (120 k-points, bands at 179 k-points) on 4 vCPUs (Intel Xeon), summing to 83 s.", "Our DFT code, HSE06 single point with band energies (8 atoms, 75 k-points, bands at 3 k-points): 81 s on 16 vCPUs (AMD EPYC).", "Our DFT code, HSE06 single point (8 atoms, 75 k-points): 70 s on 16 vCPUs (AMD EPYC).", "Our DFT code, r²SCAN DFPT permittivity and Born charges with their ground state (8 atoms, 42 k-points): 4.3 min on 4 vCPUs (Intel Xeon 6975P-C).", "Our DFT code, r²SCAN DFPT Γ-point phonons with their ground state (8 atoms, 42 k-points): 33 min on 4 vCPUs (Intel Xeon 6975P-C).", "pydefect, finite-size charge corrections, 13 runs: 2 to 3 s each on 4 vCPUs (AMD EPYC), summing to 31 s.", "Its runs, timed or not, include those on the perfect crystal, and the semilocal search for the defect's structures."]}}